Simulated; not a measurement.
{"formula": "Hf2InC", "space_group": "P6_3/mmc", "property": "sound speeds, the Debye temperature, and rough estimates of the thermal conductivity", "method": {"name": "Christoffel's equation for sound, starting from the crystal as relaxed in BLYP", "program": "dft", "run_in": "BLYP", "by_quantity": ["Debye temperature, longitudinal speed of sound, transverse speed of sound: BLYP, from the elastic constants"], "in_general": "The elastic constants, from strained cells in the ground state's own method, give the speeds and the Debye temperature. Cahill's model gives the conductivity of a glass, and Slack's formula a rough one for the crystal, with no scattering calculated and the anharmonicity guessed from Poisson's ratio. In our test on 51 measured crystals, with r²SCAN's elastic constants, Slack's was typically off by a factor of 2.6, either way. The ground state's own program gives the stresses. Our own scripts fit the elastic constants to them, and apply the published formulas."}, "structure": {"cell": {"a": 3.374, "c": 14.991}, "sites": [["Hf", "4f", "1/3", "2/3", 0.5817], ["In", "2c", "1/3", "2/3", 0.25], ["C", "2a", 0, 0, 0]], "relaxed_in": "BLYP", "starting_structure": "a calculated one from the Materials Project"}, "values": {"longitudinal_sound_speed_of_a_polycrystal_in_km/s": 4.55, "shear_sound_speed_of_a_polycrystal_in_km/s": 2.73, "Debye_mean_of_the_sound_speeds_in_km/s": 3.02, "highest_sound_speed_in_any_direction_in_km/s": 4.77, "lowest_sound_speed_in_any_direction_in_km/s": 2.52, "acoustic_impedance_of_a_polycrystal_in_MRayl": 49.5, "Debye_temperature_from_the_elastic_constants_in_K": 340, "least_lattice_thermal_conductivity_at_300_K_by_Cahill's_model_in_W/(m_K)": 0.74, "lattice_thermal_conductivity_at_300_K_by_Slack's_formula_in_W/(m_K)": null}, "notes_on_the_results": {"notes": ["Sound, from the elastic constants by the DFT code's BLYP: in a polycrystal 4.55 km/s lengthwise and 2.73 in shear, from a bulk modulus of 117 GPa, a shear modulus of 81.2 GPa and a density of 10.87 g/cm³. Its acoustic impedance is 49.5 MRayl.", "The three waves' speeds in km/s are 4.77, 2.93 and 2.52 along a; 4.45, 2.52 and 2.52 along c. Over all directions they range from 2.52 to 4.77.", "Debye temperature: 340 K, from a mean speed of 3.02 km/s, which is over the single crystal's directions and weights the slowest waves most.", "Cahill's model gives 0.74 W/(m K) at 300 K for the conductivity that its lattice would have as a glass, which is roughly the least that it could have.", "In BLYP it is a metal, whose electrons carry and scatter heat, so Slack's estimate is left out."]}, "run_times": {"this_calculation": ["BLYP relaxation in a fixed cell for the elastic constants, 4 runs (8 atoms, 2,000 k-points): from 13 s (3 steps) to 61 s (4 steps) on 16 vCPUs (AMD EPYC), summing to 2.5 min."]}}